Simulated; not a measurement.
{"formula": "BiVO3F", "space_group": "P2_1/c", "property": "magnetic ordering temperature, exchange couplings and magnons", "method": {"name": "r²SCAN+U (U = 1 eV on V) fit to collinear orders' energies, with a classical Monte Carlo", "program": "The DFT code and UppASD 6.0.2", "known_error": "On oxides and fluorides with a U it was mostly too low, and came within a quarter of the measured ordering temperature for 7 of 9 in our first test but only 1 of 11 in a second, where it gave 0.1 to 2 times the measured one, and it was far too high for a ferromagnetic iodide."}, "notes": ["These values belong to the calculated collinear order, which may well not be the real one, and another order would have others.", "The couplings are from the energies of collinear orders, with the relaxed crystal held. 19 runs were made, in cells of up to 48 atoms. The k-meshes have 15 to 32 points.", "The Curie–Weiss temperature is much rougher than an ordering temperature, and can have the wrong sign where couplings compete.", "A coupling's neighbours are the number of such pairs that an atom of its first site has, on average.", "With the same couplings, quantum spins S would have mean-field and Curie–Weiss temperatures (S + 1)/S times as large as these classical ones.", "With a U the couplings and magnons may still be too strong. Classical spins order too low, which can hide that in the temperature.", "The values leave out spin–orbit coupling.", "The remaining notes are on the crystal's structure and ground state.", "r²SCAN+U can choose the wrong magnetic order, or give one to a crystal that really has none.", "A U can give moments to a compound with one d electron that really has none, as it does the metal SrVO₃, and VO₂, whose ions really pair."], "caution": "The crystal's structure or ground state is in some doubt; see the notes after the results.", "structure": {"cell": {"a": 5.285, "b": 4.962, "c": 13.217, "beta": 107.32}, "sites": [["Bi", "4e", 0.222, 0.2026, 0.1684], ["V", "4e", 0.3717, 0.2222, 0.428], ["O", "4e", 0.0779, 0.1234, 0.3506], ["O", "4e", 0.3987, 0.0766, 0.5673], ["O", "4e", 0.4611, 0.0987, 0.8079], ["F", "4e", 0.2634, 0.5581, 0.4855]], "relaxed_in": "r²SCAN+U (U = 1 eV on V)", "starting_structure": "a calculated one from the Open Quantum Materials Database"}, "values": {"curie_temperature_K": 7.1, "mean_field_temperature_K": 18, "curie_weiss_temperature_K": 18, "model_keeps_the_order": true, "magnon_bandwidth_meV": 17, "spin_wave_stiffness_meV_Å2": 15, "exchange_stiffness_pJ_per_m": 0.08, "mean_spins_with_what_they_induce_μB": {"V": 1.0}, "chief_couplings": [{"pair": "V–V", "distance_Å": 2.96, "neighbours": 1, "J_meV": 3.29}, {"pair": "V–V", "distance_Å": 4.96, "neighbours": 2, "J_meV": 0.06}, {"pair": "V–V", "distance_Å": 5.29, "neighbours": 2, "J_meV": 0.25}, {"pair": "V–V", "distance_Å": 5.33, "neighbours": 1, "J_meV": 0.1}, {"pair": "V–V", "distance_Å": 5.58, "neighbours": 1, "J_meV": 0.06}, {"pair": "V–V", "distance_Å": 5.72, "neighbours": 2, "J_meV": -0.01}, {"pair": "V–V", "distance_Å": 5.82, "neighbours": 2, "J_meV": 0.11}, {"pair": "V–V", "distance_Å": 6.61, "neighbours": 2, "J_meV": 0.14}, {"pair": "V–V", "distance_Å": 7.25, "neighbours": 2, "J_meV": 0.05}]}, "ground_state": {"method": "r²SCAN+U", "program": "dft", "energy_above_hull_meV_per_atom": 3, "magnetic_order": "ferromagnetic", "kind_of_order_is_decided_in_this_method": false}, "notes_on_the_results": {"notes": ["They are fitted to E = −Σ J e·e over pairs of unit vectors, so a positive J favours parallel spins. There are 11 couplings, out to 7.2 Å, which take in those of longer bonds. Of the couplings, 2 are too small to tell from none, and taken as none. The fit has no separate term for 3 bonds within that reach, the shortest at 6.71 Å, so their couplings are either missing or taken in by others. The fit misses the energies by 0.01 meV per spin, where those energies span 4.2 meV per spin.", "All of one atom's couplings add up to: V +4.64 meV.", "In the model this order is stable against every small turn, so no spiral, canting or other order lies lower.", "The magnons are from linear spin-wave theory without anisotropy. Their stiffness is the geometric mean of three principal values that run from 9.5 to 28 meV Å².", "The remaining notes are on the crystal's structure and ground state.", "The magnetic order is undecided, since the lowest states are too close to rank with confidence.", "The gap depends on the order: in r²SCAN+U and on the same k-points, another state, with opposed spins and no net moment, has a gap that is 0.13 eV wider."]}, "run_times": {"this_property": ["r²SCAN+U single point, 3 runs (24 atoms, 32 k-points, spin-polarised): 26 to 41 s each on 4 vCPUs (AMD EPYC), summing to 1.8 min.", "r²SCAN+U single point, 16 runs (spin-polarised): from 13 s (24 atoms, 32 k-points) to 27 s (48 atoms, 18 k-points) on 16 vCPUs, summing to 5.3 min.", "UppASD, classical Heisenberg Monte Carlo temperature scan with the model's ground state and spin waves (4 spins and 30 couplings per cell, supercells of some thousands of spins): 28 s on 16 vCPUs (AMD EPYC).", "Together these used 1.7 vCPU-hours."]}}